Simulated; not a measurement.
{"formula": "PrYbSe3", "space_group": "Cmcm", "property": "a calculation that gave no result", "of": {"calculation": "harmonic phonons", "settings": {"functional": "r2SCAN", "listed": true}}, "method": {"name": "harmonic phonons, for the crystal as relaxed in r²SCAN+rVV10", "program": "our DFT code"}, "notes": ["The remaining notes are on the crystal's structure and ground state.", "Pr is calculated as trivalent, with its 4f electrons held in the core, so their moment and levels are left out. Its PAW file is pslibrary's, regenerated with an added f projector that was set by agreement with VASP.", "r²SCAN binds trivalent Yb too weakly, by about 0.6 eV for each Yb atom beyond its usual error, and divalent YbCl₂ by 0.4, in our tests against measurement. It also puts Yb's filled 4f levels too high, which narrows the gap of a compound of divalent Yb or closes it.", "The ground state's values with spin–orbit coupling are our DFT code's without it, plus the changes that VASP finds in r²SCAN, since our DFT code can't add it with our PAW files that hold 4f electrons in the core.", "r²SCAN+rVV10 can give a metal moments that are too large, or that the real one lacks, and can choose the wrong order."], "caution": "The crystal's structure or ground state is in some doubt; see the notes after the results.", "structure": {"cell": {"a": 4.052, "b": 13.069, "c": 9.968}, "sites": [["Pr", "4c", 0, 0.2522, 0.25], ["Yb", "4a", 0, 0, 0], ["Se", "4c", 0, 0.9153, 0.25], ["Se", "8f", 0, 0.3553, 0.5643]], "relaxed_in": "r²SCAN+rVV10", "starting_structure": "a measured one from the Crystallography Open Database"}, "ground_state": {"method": "r²SCAN+rVV10", "program": "our DFT code", "energy_above_hull_meV_per_atom": 31, "magnetic_order_without_the_4f_moments_of_Pr": "antiferromagnetic"}, "notes_on_the_results": {"notes": ["It was stopped before it finished.", "The remaining notes are on the crystal's structure and ground state.", "With an open 4f shell on Yb, the crystal may really have a gap: in our tests r²SCAN left none in NaYbS₂, to which HSE06 gave 2.2 eV.", "Spin–orbit coupling takes the ground state's density of states at the Fermi level from 0.30 to 0.45 per eV per atom."]}, "run_times": {"this_calculation": ["Our DFT code, r²SCAN+rVV10 single point, 38 runs (spin-polarised): from 6.6 min (20 atoms, 160 k-points) to 3.1 h (40 atoms, 80 k-points) on 16 vCPUs (AMD EPYC), summing to 49 h.", "Our DFT code, r²SCAN+rVV10 single point, 4 runs (20 atoms, 160 k-points, spin-polarised): 22 to 58 min each on 32 vCPUs, summing to 2.1 h.", "Our DFT code, r²SCAN+rVV10 single point, with its SCF unconverged, 60 runs (spin-polarised): from 31 min (20 atoms, 160 k-points) to 2.7 h (40 atoms, 80 k-points) on 16 vCPUs (AMD EPYC), summing to 109 h.", "Together these used 2593 vCPU-hours."]}}